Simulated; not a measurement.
{"formula": "Ba2NiIr3O12", "space_group": "C2/m", "property": "magnetic ground state among collinear orders", "method": {"name": "r²SCAN+U (U = 2.4 eV on Ni)", "program": "The DFT code, and the DFT code for spin–orbit coupling, in r²SCAN's locally collinear form", "known_error": "On oxides and halides with a U in our tests, it told rightly whether a magnet has a net moment or is an antiferromagnet in 158 of 184, missed measured ordered moments by 0.3 μB on average, and gave an order to 10 of 11 that really have none. Its competing phases and elements may have used any of our builds. Put on one zero, their energies agreed within 0.13 meV per atom in nine of ten, but about one magnetic run in fifty ended in another state."}, "notes": ["The moments are spins alone, and a site's is that within a sphere whose radius is about 0.4 of its atom's shortest bond. That holds only a third to three quarters of a 4d or 5d ion's spin.", "A label such as Ir1 counts that element's sites, in the structure's order.", "The values with spin–orbit coupling rest on a further run, with no atom moved and the spins started along c. All the others leave it out.", "The polarisation is averaged over about 0.1 eV.", "Moments that are too large can reverse the polarisation's sign, as they do in iron.", "The magnetic orders were compared without spin–orbit coupling, which is strong on Ir, and can change which is lowest."], "caution": "Some of these results are doubtful; see the notes after them.", "values": {"magnetic_order": "ferrimagnetic", "kind_of_order_is_decided_in_this_method": null, "net_moment_μB_per_formula_unit": 0.61, "magnetisation_T": 0.03, "site_moments_μB": {"Ni": -0.24, "Ir1": -0.6, "Ir2": 0.44, "O3": 0.17, "O1": -0.17}, "spin_polarisation_at_fermi_level_percent": 15, "with_spin_orbit": {"sizes_of_spin_moments_μB": {"Ni": 0.14, "Ir": {"from": 0.31, "to": 0.51}, "O": {"from": 0.01, "to": 0.15}}, "net_spin_moment_μB_per_formula_unit": 0.54}, "without_it_on_the_same_k_points": {"sizes_of_spin_moments_μB": {"Ni": 0.31, "Ir": {"from": 0.43, "to": 0.61}, "O": {"from": 0.0, "to": 0.17}}, "net_spin_moment_μB_per_formula_unit": 0.49}, "list_of_orders": [{"order": "the ground state's order (spins opposed in 2/3 of the Ir–Ni pairs at 3.42 Å, 2/3 of the Ir–Ir pairs at 3.54 Å and 2/3 at 5.84 Å)", "energy_meV_per_magnetic_atom": -19.7}, {"order": "spins opposed in 2/3 of the Ir–Ni pairs at 3.42 Å, 2/3 of the Ir–Ir pairs at 3.54 Å and 1/3 at 5.84 Å (0.3 μB on Ir)", "energy_meV_per_magnetic_atom": -8.9}, {"order": "Ir opposed to Ni (spins opposed in all of the Ir–Ni pairs at 3.42 Å, none of the Ir–Ir pairs at 3.54 Å and none at 5.84 Å) (0.2 μB on Ir)", "energy_meV_per_magnetic_atom": -1.6}, {"order": "no moments", "energy_meV_per_magnetic_atom": 0}]}, "structure": {"cell": {"a": 11.769, "b": 7.047, "c": 6.875, "beta": 123.25}, "sites": [["Ba", "4i", 0.3581, 0, 0.6222], ["Ni", "2a", 0, 0, 0], ["Ir", "2c", 0, 0, 0.5], ["Ir", "4e", 0.25, 0.25, 0], ["O", "4i", 0.0754, 0, 0.3165], ["O", "4i", 0.3335, 0, 0.0926], ["O", "8j", 0.1213, 0.1987, 0.0729], ["O", "8j", 0.1335, 0.1982, 0.6659]], "relaxed_in": "r²SCAN+U (U = 2.4 eV on Ni)", "starting_structure": "a calculated one from the Alexandria database"}, "ground_state": {"method": "r²SCAN+U", "program": "The DFT code, and the DFT code for spin–orbit coupling, in r²SCAN's locally collinear form", "energy_above_hull_meV_per_atom": 81}, "notes_on_the_results": {"notes": ["By their coarse meshes of k-points, the list's energies can be several meV off.", "The crystal's relaxation began in space group R-3m with 18 atoms in the primitive cell, and didn't keep that symmetry.", "Spins are opposed in all of the Ir1–Ir2 pairs at 3.53 Å.", "This is the lowest state found from eight collinear starts. The list's distances and energies, per Ir, are from rougher runs with fewer k-points, on the structure relaxed from parallel spins. With the two compared states relaxed and with the full k-points, this state lies 35 meV per Ir below the state without moments.", "The electrons with a U may settle in several states, and this is the lowest that a search found in this cell.", "The crystal comes out as a metal with its U, which suits insulators: a U favours moments, and an order of charges or orbitals that would open a gap can be missed.", "Spin–orbit coupling takes the ground state's density of states at the Fermi level from 0.46 to 0.32 per eV per atom.", "That build's U acts on slightly different orbitals, and its runs started from the ground state's moments, but not from its filling of the orbitals. The run with the coupling was started afresh, and also from larger moments. The starts ended within 0.1 meV per atom of each other, and the first is given. With the coupling, single spins ended up to 16° from their starting order and axis, so its changes include that. Of the runs with and without the coupling, the DFT code warned, as it usually does for a metal with a U, that a state with another order of spins, orbitals or charges may be lower and have a gap.", "With spin–orbit coupling, Ir's spin density can point many ways within each atom, and r²SCAN has no unique form for that. The run with it takes the locally collinear form, which follows the spin's direction at each point. The gap and Ir's spin can depend strongly on that choice, and on the code. The projected form, which is the DFT code's default and takes only the spin along one axis, tends to give narrower gaps, and the multicollinear form wider ones. None is known to be the most accurate.", "The integral of the spin density's size, whatever its direction, is 3.15 μB per formula unit with the coupling and 3.91 without it."]}}